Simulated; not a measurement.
{"formula": "RbLiNd2Se4", "space_group": "Cmcm", "property": "refractive index and optical absorption", "method": {"name": "r²SCAN+rVV10 by independent particles, moved to HSE06's gap, without excitons, local fields, phonons or spin–orbit coupling", "program": "our DFT code", "known_error": "We have no test with 4f electrons held in the core, and in our tests on 54 other crystals with direct gaps over 1.2 eV, it missed the refractive index measured below the gap by 3% on average."}, "notes": ["The 4f electrons of Nd are held in the core, so every transition from or to them is missing, and the real crystal can absorb light below these onsets.", "The onsets share the error of HSE06's gap. In our tests on six semiconductors with 4f electrons in the core, HSE06's gap was narrower than the measured one, mostly an edge of absorption, by 0.35 eV on average and by up to 0.6.", "Coordinates of k are in the reciprocal axes of the conventional cell.", "The remaining notes are on the crystal's structure and ground state.", "Nd is calculated as trivalent, with its 4f electrons held in the core, so their moment and levels are left out. Its PAW file is pslibrary's, regenerated with an added f projector that was set by agreement with VASP.", "The gap in r²SCAN+rVV10 is typically 20 to 30% too narrow, by our tests."], "values": {"refractive_index_at_long_wavelengths": 2.38, "electronic_permittivity": 5.67, "refractive_index_at_589_nm": 2.58, "refractive_index_at_589_nm_by_polarisation": {"along a": 2.64, "along b": 2.53, "along c": 2.56}, "birefringence_at_long_wavelengths": 0.062, "birefringence_at_589_nm": 0.102, "abbe_number": null, "onset_of_direct_absorption_at_1_per_μm_eV": 2.62, "onset_above_band_gap_eV": 0.45, "onset_of_direct_absorption_at_10_per_μm_eV": 3.08, "direct_absorption_at_589_nm_per_μm": 0, "efficiency_of_an_ideal_solar_cell_0.5_μm_thick_by_direct_absorption_percent": 9.0}, "structure": {"cell": {"a": 4.3, "b": 14.354, "c": 14.831}, "sites": [["Rb", "4c", 0, 0.1079, 0.25], ["Li", "4c", 0, 0.8345, 0.25], ["Nd", "8f", 0, 0.3659, 0.0609], ["Se", "4a", 0, 0, 0], ["Se", "4c", 0, 0.4252, 0.25], ["Se", "8f", 0, 0.2636, 0.6105]], "relaxed_in": "r²SCAN+rVV10", "starting_structure": "a calculated one from the Alexandria database"}, "ground_state": {"method": "r²SCAN+rVV10", "program": "our DFT code", "energy_above_hull_meV_per_atom": 0, "magnetic_order_without_4f_moments": "none"}, "notes_on_the_results": {"notes": ["Every transition is moved up by 0.45 eV, which makes the least direct gap 2.28 eV, as in HSE06. The band gap in HSE06 is 2.17 eV, and without phonons nothing is absorbed between the two.", "The transition across r²SCAN+rVV10's least direct gap, at a point near k = (0, 1, 0.33), is forbidden or nearly so: its Kane energy 2|p|²/m is under 0.01 eV. The first transition at that point whose mean Kane energy is 1 eV or more lies 0.67 eV higher.", "Direct absorption that is under 1 per μm, but can still matter in a thick piece, begins at the least direct gap of 2.28 eV.", "Some polarisation reaches 1 per μm at 2.61 eV, and at 2.84 eV all of them do, a spread of 0.23 eV. By axis, it is first reached at 2.61 eV along a, 2.69 eV along b and 2.84 eV along c.", "Up to 9 eV, the mean ε₂, smoothed by 0.1 eV, has peaks of 7.7 at 4.2 eV and 7.1 at 6.2 eV.", "The mean index rises by 0.2294 from 656 to 486 nm, for an Abbe number of 6.9, which doesn't count, since the crystal absorbs at or near those wavelengths.", "Sunlight (AM1.5G) offers 11.1 mA/cm² above the band gap of 2.17 eV, of which a film 500 nm thick on a mirror, with no reflection at its front, absorbs 5.3 by direct transitions. With only the radiative loss of a perfect absorber with that gap, a film's efficiency would be 9.0%."]}, "run_times": {"this_property": ["Our DFT code, HSE06 single point with band energies (16 atoms, 24 k-points, bands at 4 k-points): 6.6 min on 16 vCPUs (Intel Xeon).", "Our DFT code, r²SCAN+rVV10 single point with independent-particle optics (16 atoms, 48 k-points, 24-point k-mesh for the optics, 199 bands, k·p interpolation between the k-points): 3.7 min on 4 vCPUs (Intel Xeon).", "Our DFT code, r²SCAN+rVV10 single point with independent-particle optics (16 atoms, 48 k-points, 1 k-point for the optics, 50 empty bands): 96 s on 4 vCPUs (Intel Xeon).", "Together these used 2.1 vCPU-hours."]}}